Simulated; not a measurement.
{"formula": "Tl3Sc2CrSe6", "space_group": "C2/m", "property": "orbital make-up of the electronic states", "method": {"name": "r²SCAN+rVV10, with Löwdin's projections of the states", "program": "our DFT code", "known_error": "In our tests on 61 crystals, our DFT code and VASP agreed within 0.05 eV on a centre and 1 point on a share nine times in ten, but another choice of orbitals often changes a share by 10 to 60% of itself, and typically moves a centre by 0.1 eV, or by 0.3 for an early metal's d and 0.7 for a metal's p."}, "notes": ["Our DFT code projects the states on free atoms' orbitals, made orthogonal by Löwdin's method, and our own script averages over energy, so counts and shares are approximate.", "A shell's centre is the mean energy of the middle 80% of its filled states, over all its element's atoms, and its marks are the means around their 10% and 90% points. Its count includes its share of the bonds, so a formally empty shell has one too.", "Energies are from the valence-band top, and states are counted down to −17 eV. A shell may have gaps between its marks, so its centre is a mean and needn't be a level. Weight in a distant band can pull a mark far out, and the centre too.", "The shares of the highest filled and the lowest empty state are means over any states that are degenerate with them. Those within 0.3 eV can differ, since a flatter band nearby can outweigh that state.", "The rest of the states lies in shells that aren't named, such as most elements' outer s, or in no orbital, as between the atoms. Most metals' empty p shells aren't projected on, so their neighbours' counts and shares take in part of that weight.", "The d shell of Sc is wide enough to take in part of the neighbours' states, so its weight in the filled states can be too high.", "These states are calculated without spin–orbit coupling, which would split Se 4p and Tl 6p.", "The remaining notes are on the crystal's structure and ground state.", "r²SCAN+rVV10 can choose the wrong magnetic order, or give one to a crystal that really has none."], "caution": "The crystal's structure or ground state is in some doubt; see the notes after the results.", "values": {"filled_shells": {"Tl 6s": {"electrons_per_atom": 1.8, "centre_eV": -5.52, "lower_mark_eV": -7.3, "upper_mark_eV": -1.9}, "Tl 6p": {"electrons_per_atom": 1.0, "centre_eV": null, "lower_mark_eV": null, "upper_mark_eV": -2.4}, "Sc 3d": {"electrons_per_atom": 1.6, "centre_eV": null, "lower_mark_eV": null, "upper_mark_eV": -1.8}, "Cr 3d": {"electrons_per_atom": 4.7, "centre_eV": -2.85, "lower_mark_eV": -4.8, "upper_mark_eV": -1.6}, "Se 4p": {"electrons_per_atom": 4.7, "centre_eV": -3.17, "lower_mark_eV": -5.2, "upper_mark_eV": -1.6}}, "shares_within_0.3_eV_of_the_valence_band_top_percent": {"Se 4p": 76, "Tl 6s": 18, "Tl 6p": 2, "Cr 3d": 1, "Sc 3d": 1, "the rest": 2}, "shares_within_0.3_eV_of_the_conduction_band_bottom_percent": {"Cr 3d": 37, "Tl 6p": 22, "Se 4p": 19, "Sc 3d": 11, "Tl 6s": 2, "the rest": 9}, "shares_of_the_highest_filled_state_percent": {"Se 4p": 79, "Tl 6s": 19, "Tl 6p": 1, "the rest": 1}, "shares_of_the_lowest_empty_state_percent": {"Cr 3d": 41, "Tl 6p": 24, "Se 4p": 17, "Sc 3d": 9, "the rest": 10}}, "structure": {"cell": {"a": 6.704, "b": 11.615, "c": 7.963, "beta": 106.25}, "sites": [["Tl", "2a", 0, 0, 0], ["Tl", "4g", 0, 0.327, 0], ["Sc", "4h", 0, 0.1664, 0.5], ["Cr", "2d", 0, 0.5, 0.5], ["Se", "4i", 0.2455, 0, 0.6954], ["Se", "8j", 0.2227, 0.3404, 0.6894]], "relaxed_in": "r²SCAN+rVV10", "starting_structure": "a calculated one from the Alexandria database"}, "ground_state": {"method": "r²SCAN+rVV10", "program": "our DFT code", "energy_above_hull_meV_per_atom": 20, "magnetic_order": "antiferromagnetic"}, "notes_on_the_results": {"notes": ["Part of Tl 6p lies far down, among the s bands, which pull its lower mark down to −13.5 eV, and can pull its centre too, which comes out at −5.89 eV, so neither is given as a value.", "Part of Sc 3d lies far down, among the s bands, which pull its lower mark down to −9.4 eV, and can pull its centre too, which comes out at −3.25 eV, so neither is given as a value.", "The remaining notes are on the crystal's structure and ground state.", "The ground state's band edges weren't searched for again with spin–orbit coupling, so its gap with that may be too wide.", "Calculated moments can open a gap as narrow as this crystal's in one that is really a metal, as r²SCAN's do in TaSe₂, though a real gap may also be wider."]}, "run_times": {"this_property": ["Our DFT code, r²SCAN+rVV10 single point with density of states (24 atoms, 80 k-points, 324-point k-mesh for the density of states, spin-polarised): 3.5 min on 16 vCPUs (Intel Xeon)."]}}